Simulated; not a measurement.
{"formula": "Ac5Ta2O12", "space_group": "C2/m", "property": "magnetic ground state among collinear orders", "method": {"name": "r²SCAN", "program": "dft", "known_error": "On insulators without a U in our tests, it told rightly whether a magnet has a net moment or is an antiferromagnet in 124 of 135, missed measured ordered moments by 0.4 μB on average, and gave an order to 9 of 22 that really have none."}, "notes": ["The moments are spins alone, and a site's is that within a sphere whose radius is about 0.4 of its atom's shortest bond.", "The values with spin–orbit coupling rest on a further run, with no atom moved and the spins started along c. All the others leave it out."], "caution": "Some of these results are doubtful; see the notes after them.", "structure": {"cell": {"a": 13.351, "b": 6.249, "c": 8.116, "beta": 107.32}, "sites": [["Ac", "2a", 0, 0, 0], ["Ac", "4i", 0.3079, 0, 0.6661], ["Ac", "4i", 0.3111, 0, 0.1429], ["Ta", "4h", 0, 0.233, 0.5], ["O", "4i", 0.0016, 0, 0.6779], ["O", "4i", 0.4985, 0, 0.6628], ["O", "8j", 0.1535, 0.259, 0.5749], ["O", "8j", 0.1564, 0.2494, 0.0805]], "relaxed_in": "r²SCAN", "starting_structure": "a calculated one from the Alexandria database"}, "values": {"magnetic_order": "antiferromagnetic", "kind_of_order_is_decided_in_this_method": true, "net_moment_μB_per_formula_unit": 0.0, "site_moments_μB": {"Ta": [0.17, -0.17]}, "with_spin_orbit": {"sizes_of_spin_moments_μB": {"Ta": 0.17}}, "without_it_on_the_same_k_points": {"sizes_of_spin_moments_μB": {"Ta": 0.17}}, "list_of_orders": [{"order": "the ground state's order (spins opposed in all of the Ta–Ta pairs at 3.35 Å, half at 6.68 Å and all at 8.12 Å)", "energy_meV_per_magnetic_atom": -2.1}, {"order": "spins opposed in all of the Ta–Ta pairs at 3.35 Å, half at 6.68 Å and none at 8.12 Å", "energy_meV_per_magnetic_atom": -1.3}, {"order": "spins opposed in none of the Ta–Ta pairs at 3.35 Å, none at 6.68 Å and all at 8.12 Å", "energy_meV_per_magnetic_atom": -0.8}, {"order": "spins opposed in none of the Ta–Ta pairs at 3.35 Å, all at 6.68 Å and all at 8.12 Å", "energy_meV_per_magnetic_atom": -0.8}, {"order": "parallel spins", "energy_meV_per_magnetic_atom": 0}]}, "ground_state": {"method": "r²SCAN", "program": "dft", "energy_above_hull_meV_per_atom": 38}, "notes_on_the_results": {"notes": ["By their coarse meshes of k-points, the list's energies can be several meV off.", "Spins are parallel out to 2.91 Å, and opposed in all of the Ta–Ta pairs at 3.34 Å. The spins form (1 1 −1) layers 2.3 to 2.6 Å apart, two up and two down.", "This is the lowest state found from 13 collinear starts. The list's distances and energies, per Ta, are from rougher runs with fewer k-points, on the structure relaxed from parallel spins. With the two compared states relaxed and with the full k-points, this state lies 3.7 meV per Ta below parallel spins. The list leaves out further states, from +0.1 up.", "Where a spin is spread over several atoms, as here, the gap in r²SCAN was typically about half of HSE06's in our tests."]}}